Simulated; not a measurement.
{"formula": "LiBiHgF6", "space_group": "P-31c", "property": "relaxed structure and formation energy", "method": {"name": "r²SCAN", "program": "dft", "known_error": "On oxides and halides in our tests, it missed measured formation enthalpies by 0.07 eV per atom and volumes by 1% on average. Its competing phases and elements may have used any of our builds. Put on one zero, their energies agreed within 0.13 meV per atom in nine of ten, but about one magnetic run in fifty ended in another state."}, "notes": ["A learned potential took the relaxation's first steps, and DFT finished it. No distortion of lower symmetry was looked for, except any that an order of spins or orbitals brings, so the crystal may be unstable against one.", "The values with spin–orbit coupling rest on a further run, with no atom moved. All the others leave it out. In our tests on four compounds of Pb, formation energies lay 0.12 eV per atom below measured enthalpies on average without the coupling, and 0.03 below with it.", "The hull is built from a list of measured and predicted phases of these elements, in the same method. Most of those were relaxed by a learned potential and then loosely by DFT, which in a few left the potential's cell as it was.", "Without spin–orbit coupling, which lowers free atoms of Tl, Pb, Bi and Po, the cohesive energy is too high.", "The formation energy is relative to bcc Li, rhombohedral Bi, solid Hg and F₂ molecules.", "Our list of phases has no other structure of this formula, so none was compared.", "Without spin–orbit coupling, the gap in r²SCAN of a compound of Pb, Bi or Po can be far wider than the real one, as it is in PbTe and Bi₂Te₃.", "With spin–orbit coupling a gap in r²SCAN is usually too narrow, so it needn't be nearer the real one than the gap without."], "structure": {"cell": {"a": 5.522, "c": 9.892}, "sites": [["Li", "2c", "1/3", "2/3", 0.25], ["Bi", "2b", 0, 0, 0], ["Hg", "2d", "2/3", "1/3", 0.25], ["F", "12i", 0.0359, 0.3537, 0.1327]], "relaxed_in": "r²SCAN", "before_relaxation": {"source": "a calculated one from the Alexandria database", "space_group": "P-31c", "cell": {"a": 5.614, "c": 10.039}, "sites": [["Li", "2c", "1/3", "2/3", 0.25], ["Bi", "2b", 0, 0, 0], ["Hg", "2d", "2/3", "1/3", 0.25], ["F", "12i", 0.0334, 0.3495, 0.132]]}}, "values": {"formation_energy_eV_per_atom": -2.34, "energy_above_hull_meV_per_atom": 64, "cohesive_energy_eV_per_atom": 3.41, "band_gap_eV": 3.24, "gap_is_direct": false, "least_direct_gap_eV": 3.72, "density_g_per_cm3": 6.74, "volume_Å3_per_atom": 14.51, "magnetic_order": "none", "formation_energy_with_spin_orbit_eV_per_atom": -2.267, "band_gap_with_spin_orbit_eV": 3.05, "least_direct_gap_with_spin_orbit_eV": 3.49, "dimensions_of_bonding": 3, "is_polar": false, "nearest_neighbours_Å": {"Li–F": 2.05, "Bi–F": 2.28, "Hg–F": 2.3}, "neighbours": {"Li": "6 F at 2.05 Å [LiF₆ octahedron]", "Bi": "6 F at 2.28 Å [BiF₆ octahedron]", "Hg": "6 F at 2.30 Å [HgF₆ octahedron, angles 80 to 97°]", "F": "1 Li at 2.05 Å, 1 Bi at 2.28 Å and 1 Hg at 2.30 Å"}, "shortest_distances_of_other_pairs_Å": {"Li–Hg": 3.19}, "lowest_mixture_of_other_formulas": [{"formula": "LiBiF4", "space_group": "I4_1/a", "share_of_atoms": 0.667, "formation_energy_eV_per_atom": -2.8, "structure_is_from": "the Materials Project"}, {"formula": "HgF2", "space_group": "Fm-3m", "share_of_atoms": 0.333, "formation_energy_eV_per_atom": -1.614, "structure_is_from": "the Materials Project"}], "energy_above_that_mixture_meV_per_atom": 64}, "notes_on_the_results": {"notes": ["Through its 6 F, Li shares edges with 3 Hg, and corners with 6 Bi. Through its 6 F, Bi shares corners with 6 Li and 6 Hg. Through its 6 F, Hg shares edges with 3 Li, and corners with 6 Bi.", "No moments survive from a start with parallel spins.", "The band gap is indirect, from a point near k = (0.34, 0.32, 0.46) to Γ. The least direct gap lies at M. Here k is in the reciprocal axes of the conventional cell."]}, "run_times": {"relaxation_and_ground_state": ["The learned potential PET-MAD, first guess at the structure, which DFT may not use (18 atoms): 14 s on 4 vCPUs (AMD EPYC).", "r²SCAN single point, 3 runs (18 atoms): from 11 s (48 k-points, spin-polarised) to 33 s (196 k-points) on 4 vCPUs (Intel Xeon), summing to 56 s.", "r²SCAN relaxation (18 atoms, 48 k-points, 6 steps): 34 s on 4 vCPUs (Intel Xeon).", "r²SCAN single point with band energies (18 atoms, 48 k-points, bands at 52 k-points): 11 s on 16 vCPUs (Intel Xeon).", "r²SCAN single point with band energies, 2 runs (18 atoms, 48 k-points, bands at 21 k-points): 11 to 23 s each on 4 vCPUs (Intel Xeon).", "r²SCAN+SOC single point with band energies, 2 runs (18 atoms, 32 k-points): 10 s (bands at 10 k-points) and 12 s (with a search for the band edges over many further k-points) on 16 vCPUs (Intel Xeon).", "Together these used 18 vCPU-minutes."]}}